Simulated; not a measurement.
{"formula": "SrNi2(PO4)2", "space_group": "R-3", "property": "band gap and magnetic moments under pressure", "method": {"name": "r²SCAN+U (U = 2.4 eV on Ni), from cells of slightly less and more volume with the shape and atoms relaxed, at 0 K", "program": "dft", "known_error": "In our tests of r²SCAN on nine mostly stiff crystals without moments, the gap's dE/d ln V was on average 1.0 eV from the measured one and its dE/dP 7 meV per GPa, though a soft crystal's error per GPa can be many times that, and those tests say nothing of a magnet's slopes."}, "notes": ["The remaining notes are on the crystal's structure and ground state.", "In our tests on oxides of divalent Mn or Ni, the gap in r²SCAN with a U was mostly too narrow, by up to 1.8 eV.", "r²SCAN+U can choose the wrong magnetic order, or give one to a crystal that really has none."], "caution": "Some of these results are doubtful; see the notes after them.", "structure": {"cell": {"a": 4.778, "c": 22.12}, "sites": [["Sr", "3a", 0, 0, 0], ["Ni", "6c", 0, 0, 0.1698], ["P", "6c", 0, 0, 0.4219], ["O", "6c", 0, 0, 0.3537], ["O", "18f", 0.0127, 0.3146, 0.5551]], "relaxed_in": "r²SCAN+U (U = 2.4 eV on Ni)", "starting_structure": "a calculated one from the Open Quantum Materials Database"}, "values": {"gap_slope_with_pressure_meV_per_GPa": 10.3, "gap_slope_with_log_volume_eV": -0.72, "least_direct_gap_slope_with_log_volume_eV": -0.71, "log_moment_slope_with_log_volume": 0.02, "hydrostatic_bulk_modulus_GPa": 69.7}, "ground_state": {"method": "r²SCAN+U", "program": "dft", "energy_above_hull_meV_per_atom": 0, "band_gap_eV": 4.34, "magnetic_order": "antiferromagnetic"}, "notes_on_the_results": {"notes": ["With 2% less and more volume (steps of 0.02 in ln V), and the shape and atoms relaxed, in the same magnetic order, the pressure changes by +1.49 and −1.30 GPa, which is a bulk modulus of 69.7 GPa. Each 1% of volume changes a by 0.11% and c by 0.78%.", "The r²SCAN+U gap changes by +14 meV when squeezed and by −14 meV when stretched, so dE/d ln V is −0.72 eV and dE/dP is 10.3 meV per GPa.", "The gap stays direct, so the least direct gap has nearly the same slope.", "The integral of the spin density's size, which is 0.30 μB per atom, changes by −0.03% when squeezed and by +0.03% when stretched, so d ln m/d ln V is 0.02.", "A slope of under 1 eV in the volume is within the method's error, so even its sign is unsure.", "The remaining notes are on the crystal's structure and ground state.", "In rougher runs, whose k-points may differ, another magnetic order lies only 0.3 meV per Ni above the one that is given, and has a gap in r²SCAN+U that is about 0.3 eV narrower."]}, "run_times": {"this_property": ["r²SCAN+U relaxation in a fixed cell, 5 runs (13 atoms, 256 k-points, spin-polarised): from 16 s (4 steps) to 22 s (5 steps) on 16 vCPUs, summing to 98 s.", "r²SCAN+U single point with band energies, 3 runs (13 atoms, 256 k-points, bands at 54 k-points, spin-polarised): 10 to 22 s each on 16 vCPUs, summing to 42 s.", "Together these used 37 vCPU-minutes."]}}